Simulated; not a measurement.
{"property": "binding of a point defect to a dislocation", "host": "AlAs", "host_structure": "zinc-blende", "dislocation": "30° Shockley partial", "burgers_vector": "1/6⟨112⟩, 2.32 Å long", "line": "⟨110⟩", "glide_plane": "{111}", "core": "As core", "form": "glide set, with its core atoms paired along the line", "defect": "Se in place of As", "series": ["Substitutes for As, and its vacancy, at the 30° Shockley partial (As core) in AlAs, by defect", "Se in place of As at the dislocations of AlAs, by dislocation"], "definition": "The defect's energy in the perfect crystal less that at its best place found at the core, each over the same cell without it, so that a positive value means attraction. The defect is defined by the atoms added and removed, and may take any shape. The main value has the Fermi level at the middle of each method's own gap, and on each side the charge that HSE06 makes stable there, among those found. The cores' own bands keep their filling.", "cell": "A periodic cell of 576 atoms, 16.1 Å long along the line, has two straight dislocations of opposite sign, joined by a ribbon of intrinsic stacking fault. Each lies 19 Å from the nearest other, and the cell was strained to cancel its mean stress, except along the line. The two cores are chemically unlike, and can carry opposite charges, which shifts each one's electrostatic potential. One dislocation takes the defect.", "method": "Plane-wave PAW DFT in our DFT code, at 0 K, with no vibrations or spin–orbit coupling. Every run has a cutoff of 330 eV (the middle of its fade, and below the program's default for many elements), with our DFT code's larger frozen core for As, and Gaussian smearing of 0.01 eV. r²SCAN relaxed the structures, at its own lattice. The values in HSE06 and a dielectric-dependent r²SCAN hybrid (12.1% exact exchange, which is 1/ε∞ in r²SCAN) are single points on those. Each supercell's energy follows our DFT code's search for lower electronic states, magnetic ones included. The reference is a perfect supercell of 576 atoms with the same length along the line. Forces are under 0.02 eV/Å, at the k-point (¼, ¼, ¼). Charged cells have Kumagai and Oba's correction, with r²SCAN's static permittivity (a mean of 10.3), and the two cells are aligned by the potential at the atoms farthest from the cores. A charge counts only where our own test finds its carriers bound to the defect, and not spread through the cell or along a core. A carrier that only a hybrid's own relaxation would trap is missed.", "search": "At the core the learned potential PET-MAD made 62 relaxations, from unlike sites and from random leaps. At each charge of the main search another learned potential relaxed 40 starts. DFT relaxed 27 structures: the lowest of those and some sites picked for their strain or bonding, and at other charges its own lowest and some with a bond opened, and some for their likeness to the crystal's best. The perfect crystal was searched likewise, with 5 in DFT.", "known_errors": "This kind of calculation missed its small check against measurements. In Si, r²SCAN binds neutral O 44% and neutral B 90% more strongly than measured, and neutral Au 53% more weakly, though measurements average over sites. A weaker check of sites, mostly against images of nitride alloys, passed with 9 of 10: in eight cases in GaN, AlN and diamond (four from one experiment) r²SCAN puts the solute on the observed side of the core, as its size alone would, and in GaN it picks the dislocation that gathers more Al, but not the one that gathers more Mg. Binding energies in other hosts, and the charge levels, are unchecked. In 15 repeats, a cell with 1.8 times the atoms changed r²SCAN's binding by 0.025 eV (3%) on average, and by up to 0.08 eV (20%) for a charged dopant in GaAs. In 5, a longer line changed it by 0.016 eV (1%) on average. In 29 random cases, two searches from different seeds, one twice as wide and neither with exchanges of atoms, gave main values within 0.05 eV in 25. For a vacancy and an interstitial in SiC they differed by 0.6 and 0.7 eV (19 and 66%). In 6 cases the energy at some charge differed by over 0.1 eV, so the other charges and the levels are less sure. On 67 bindings in 14 semiconductors, r²SCAN in VASP differed by 0.024 eV (2%) on average, and at most by 0.18 eV (43%), for Cu in InP. That leaves out five in which VASP ended in another spin state, and those in which it gave no value. In 58 tests of r²SCAN, PBEsol and RPBE on small cells, these settings gave forces within 0.5% of those at 600 eV with the default cores.", "doubts": ["A charged defect's binding here includes the electrostatic potential of a charged line, which depends on the distance to the other core, and in a real crystal on its screening."], "charge": {"at_the_core": -1, "in_the_perfect_crystal": 1}, "binding_energy_eV": {"r²SCAN": 0.97, "HSE06": 0.68, "dielectric-dependent r²SCAN hybrid": 0.9}, "agreement": "All find attraction. They span 0.29 eV, or 34% of their mean size.", "by_charge": {"+1": {"r²SCAN at the core": "4 Al at 2.48–2.55 Å, 0.0 μB", "r²SCAN in the perfect crystal": "4 Al at 2.56 Å, 0.0 μB", "binding_eV": {"r²SCAN": -0.05, "HSE06": -0.05}}, "0": {"r²SCAN at the core": "4 Al at 2.49–2.58 Å, 1.0 μB, and metastable, as freeing carriers to a band gains 0.09 eV", "r²SCAN in the perfect crystal": "leaves electrons in a band"}, "−1": {"r²SCAN at the core": "3 Al at 2.41–2.42 Å, 0.0 μB", "r²SCAN in the perfect crystal": "3 Al at 2.47 Å, 0.0 μB, and metastable, as freeing carriers to a band gains 0.50 eV"}, "−2": {"r²SCAN at the core": "3 Al at 2.41–2.42 Å, 1.0 μB, but not stable while the clean core is neutral, so the core itself may hold these carriers", "r²SCAN in the perfect crystal": "not calculated"}, "−3": {"r²SCAN at the core": "3 Al at 2.41–2.48 Å, 0.0 μB, but not stable while the clean core is neutral, so the core itself may hold these carriers", "r²SCAN in the perfect crystal": "not calculated"}}, "charge_levels": {"about": "Transitions between the charges that count, in eV above the perfect crystal's valence edge, so with no shallow, hydrogen-like ones. HSE06 has only the charges that r²SCAN makes stable, or nearly so, in or near its gap, at the core or in the crystal. The core's are given only within the window in which the clean core stays neutral, as judged by the clean array's bands and by opening a bond to trap two carriers.", "r²SCAN": {"crystal's_gap": 1.81, "in_the_perfect_crystal": "none found", "window": [0.69, 1.05], "at_the_core": "none found", "binding_eV_with_the_Fermi_level_at_the_window's_ends": [0.54, 1.26]}, "HSE06": {"crystal's_gap": 2.09, "in_the_perfect_crystal": "none found", "window": [0.68, 1.34], "at_the_core": "none found", "binding_eV_with_the_Fermi_level_at_the_window's_ends": [-0.05, 1.27]}}, "by_place": {"about": "r²SCAN's binding at each unlike place that it relaxed, with the charge +1 there and in the perfect crystal. It leaves out 3 where the defect didn't hold that charge or the other dislocation changed, which may be lower.", "columns": ["x from the core's middle (Å)", "y", "the clean site's volume (% over the crystal's)", "nearest atoms", "binding (eV)"], "rows": [[9.7, 9.1, 0.0, "4 Al at 2.55–2.56 Å", -0.01, "between the dislocations"], [1.0, -4.2, -5.0, "4 Al at 2.48–2.55 Å", -0.05], [3.2, -0.8, -4.3, "4 Al at 2.49–2.58 Å", -0.1], [-2.0, 2.5, 6.2, "4 Al at 2.58–2.65 Å", -0.19], [1.6, 2.5, 4.7, "4 Al at 2.49–2.78 Å", -0.2]]}, "structures_in_r²SCAN": {"about": "Of the main states. Atoms are given in Å from the guest, with z along the line, and at the core y normal to {111}. The crystal's nearest neighbours are 2.46 Å apart. A Löwdin charge depends on its basis, and suits only a comparison of the two places.", "clean_core": {"period_ang": 8.03, "in_8.03_ang_of_line": {"rings_of_3_4_5_or_7_atoms": {"5": 3}, "atoms_without_their_four_usual_neighbours": {"As bonded to 3 Al and 1 As": 2}}, "shortest_and_longest_bonds_ang": {"Al–As": [2.41, 2.55], "As–As": [2.53, 2.53]}, "least_and_greatest_bond_angle_deg": [91, 125]}, "at_the_core": {"ang_from_the_core's_middle": 0.9, "side": "the extra half-plane's (compressed)", "clean_site's_Voronoi_volume_percent_over_the_crystal's": 5.5, "clean_site's_neighbours": {"Al": 3, "As": 1}, "electron's_potential_energy_at_the_clean_site_over_the_far_atoms'_eV": -0.8, "nearest_atoms": "3 Al at 2.41–2.42 Å", "ang_off_its_site": 0.52, "host_atoms_that_moved_over_0.3_bonds": 1, "Lowdin_charge_e": -0.27, "moment_added_to_the_cell_muB": 0.0, "charge_correction_eV": 0.07, "atoms": ["Se 0.00 0.00 0.00", "Al 2.19 0.98 -0.17", "Al 0.02 -2.41 0.21", "Al -2.11 1.01 0.64", "As -3.23 0.17 -1.42", "As 3.25 0.15 1.91", "As 1.14 -3.13 -1.86", "As -2.29 -3.15 0.43", "As 1.88 3.39 -0.59", "As 3.29 0.15 -2.19", "As -1.73 3.42 1.03", "As 1.13 -3.11 2.26", "Al -1.99 0.95 -3.43", "As -3.18 0.15 2.66", "Al -3.38 -2.29 -1.56"]}, "in_the_perfect_crystal": {"nearest_atoms": "4 Al at 2.56 Å", "ang_off_its_site": 0.0, "host_atoms_that_moved_over_0.3_bonds": 0, "Lowdin_charge_e": -0.15, "moment_added_to_the_cell_muB": 0.0, "charge_correction_eV": 0.08, "atoms": ["Se 0.00 0.00 0.00", "Al 2.41 0.85 0.00", "Al -1.20 0.85 2.09", "Al -1.21 0.85 -2.09", "Al 0.00 -2.56 0.00", "As -1.15 3.29 -2.00", "As -3.48 -0.01 2.00", "As -1.15 3.29 2.00", "As -3.48 -0.01 -2.00", "As 3.47 -0.01 2.02", "As 3.47 -0.01 -2.02", "As 1.16 -3.27 -2.02", "As 2.31 3.29 0.00", "As -2.33 -3.27 0.00", "As 1.17 -3.27 2.02", "As 0.01 -0.01 -4.02", "As 0.01 -0.01 4.02"]}}, "run_times": ["r²SCAN relaxation of the host alone in the dipole's cell, with a search for lower electronic states, in our DFT code (576 atoms): 28 s on one H100.", "a search of a defect's sites and shapes, with the learned potential PET-MAD, 2 runs (576 atoms): 167 to 252 s each on 16 vCPUs (AMD EPYC, Intel Xeon).", "r²SCAN relaxation of the defect in the dipole's cell, with a search for lower electronic states, in our DFT code, 27 runs (576 atoms): 30 to 158 s each on one H100.", "relaxations with a learned potential, and not DFT, 8 runs (576 atoms): 2 to 13 s each on one shared H100.", "r²SCAN relaxation of the host after the guest has left, in the dipole's cell, with a search for lower electronic states, in our DFT code, 6 runs (576 atoms): 32 to 143 s each on one H100.", "HSE06 single point of the defect in the dipole's cell, with a search for lower electronic states, in our DFT code, 3 runs (576 atoms): 55 to 58 s each on one H100.", "HSE06 single point of the host alone in the dipole's cell, with a search for lower electronic states, in our DFT code (576 atoms): 48 s on one H100.", "r²SCAN relaxation of carriers that the clean core traps, in the dipole's cell, with a search for lower electronic states, in our DFT code, 2 runs (576 atoms): 32 to 42 s each on one H100.", "HSE06 single point of carriers that the clean core traps, in the dipole's cell, with a search for lower electronic states, in our DFT code (576 atoms): 60 s on one H100.", "dielectric-dependent r²SCAN hybrid single point of the defect in the dipole's cell, with a search for lower electronic states, in our DFT code (576 atoms): 79 s on one H100.", "dielectric-dependent r²SCAN hybrid single point of the host alone in the dipole's cell, with a search for lower electronic states, in our DFT code (576 atoms): 67 s on one H100.", "r²SCAN relaxation of the host alone in the perfect supercell, with a search for lower electronic states, in our DFT code (576 atoms): 24 s on one H100.", "r²SCAN relaxation of the defect in the perfect supercell, with a search for lower electronic states, in our DFT code, 5 runs (576 atoms): 31 to 80 s each on one H100.", "HSE06 single point of the defect in the perfect supercell, with a search for lower electronic states, in our DFT code, 2 runs (576 atoms): 56 to 58 s each on one H100.", "HSE06 single point of the host alone in the perfect supercell, with a search for lower electronic states, in our DFT code (576 atoms): 50 s on one H100.", "dielectric-dependent r²SCAN hybrid single point of the defect in the perfect supercell, with a search for lower electronic states, in our DFT code (576 atoms): 74 s on one H100.", "dielectric-dependent r²SCAN hybrid single point of the host alone in the perfect supercell, with a search for lower electronic states, in our DFT code (576 atoms): 72 s on one H100."]}